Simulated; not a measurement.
{"title": "On amorphous HfF₄, one Hf atom takes 2 NH₃", "sort": "ligand addition", "process": "A model of a step in thermal atomic layer etching. Materials and reagents are varied systematically, so this pair needn't be a known or workable etch.", "surface": "amorphous HfF₄. The reacting atom is one of the top Hf atoms, chosen for its low coordination. It starts with 6 F as neighbours, of which 2 F are terminal.", "notation": "Each energy is that of its equation's right side less the left, so it's negative where energy is released. What isn't in square brackets is a gas.", "series": [{"series": "On fluorides and fluorinated surfaces, a metal atom takes 2 NH₃", "what_changes": "the surface", "here": "amorphous HfF₄"}, {"series": "On surfaces of HfF₄, a metal atom takes 2 NH₃", "what_changes": "the face or the site", "here": "amorphous HfF₄"}, {"series": "On amorphous HfF₄, one Hf atom takes 2 of a neutral base", "what_changes": "the ligand", "here": "NH₃"}, {"series": "On amorphous HfF₄, one Hf atom takes one NH₃ after another", "what_changes": "their number", "here": 2}], "method": {"slab": "The slab is the lowest of 16 melts that were quenched within about 25 ps by the learned potential PET-MAD with D3(BJ). Both its sides were relaxed in r²SCAN+rVV10 before its lowest atoms were held. For this record DFT relaxed all but the 41 held atoms of the slab's 105 (Hf₂₁F₈₄), in a periodic cell of 11.80 by 11.80 Å at 90° (1.39 nm²) that is 30 Å high.", "dft": "Plane-wave PAW DFT in our DFT code, with a cutoff of 570 eV (around which the plane waves fade out), the Γ point alone, Gaussian smearing of 0.02 eV and a dipole correction. Each gas is one molecule in a box, at the same cutoff. Structures were converged on r²SCAN+rVV10's own forces, to 0.03 eV/Å unless a doubt says otherwise, by our optimiser, in which a learned potential only chooses the next point. Each energy is then a single point with a search for lower electronic states, magnetic ones included. The values in HSE06-D3(BJ), rev-vdW-DF2, RPBE and ωB97M-V are such single points on r²SCAN+rVV10's structures, and not those methods' own minima or saddles. RPBE has no dispersion term, so can put a state that dispersion binds, as it does a large adsorbed molecule, far too high.", "search": "Each changed surface was searched with the potential PET-MAD-S 1.6, learned from r²SCAN without spin, with D3(BJ) added, in 144 to 480 relaxations from random starts, short hot dynamics, ligands placed anew and hops of anions. Only forms in which every ligand is whole and bonded to the reacting atom, and no other metal atom has moved by over 1.6 Å, were counted. Those counts include a deeper search, from new starts and with more moves of anions, for the surface with 2 NH₃ on its Hf atom and the surface without its Hf atom and 4 F. Molecules' shapes and spins were searched with the learned potential OrbMol-v2. DFT relaxed the lowest one or few of each, and its own lowest is given. A lower form may exist."}, "known_errors": ["This sort of step hasn't been checked against measurements on surfaces.", "A search with twice the effort and another seed led DFT to a form of one of the changed surfaces over 0.1 eV lower in 11 of 46 repeated cases (by up to 1.33 eV). Those repeats were made without any deeper search. On halides, slabs with 1.5 to 2.1 times the atoms changed 12 cases' energies by 0.076 eV on average (2.1% of their mean size), and by at most 0.22. VASP, on the same structures and where it found the same total moments, changed 26 cases' energies by 0.035 eV on average (1.3% of their mean size), and by at most 0.18. A finer k-mesh changed 24 cases' energies by 0.007 eV on average (0.2% of their mean size), and by at most 0.08.", "With two or more ligands on the atom, one search alone can miss a far lower form. ", "Molecules and crystals passed our check of the changes between like cases, against measured or tabulated enthalpies, which include the vibrations that these energies lack. r²SCAN+rVV10's mean errors, with their shares of the enthalpies' mean size, were 0.17 eV (5%) for 19 sublimations of halides, 0.10 eV (9%) for 13 gaseous dimers and adducts, 0.31 eV (33%) for 9 gas reactions that each exchange two to four F for Cl (half of it from InF₃ alone) and 0.33 eV (35%) for 4 reactions that form gaseous acetylacetonates. In the first two groups its values mostly lie above the enthalpies. On r²SCAN+rVV10's structures the four shares were 4, 8, 50 and 52% in HSE06-D3(BJ); 11, 10, 39 and 46% in rev-vdW-DF2; 43, 42, 41 and 53% in RPBE; 4, 5, 35 and 24% in ωB97M-V.", "Energies are electronic ones, extrapolated to no smearing, with no zero-point, thermal or entropy terms and no spin–orbit coupling. They hold for this slab and coverage, and the slab's size wasn't varied for this case.", "These are differences between minima. No barrier was calculated, nor any decomposition of the ligands, and each gas is the one written molecule, though some would condense or form larger ones."], "doubts": ["An amorphous surface has many unlike sites, and this is one site of one small model."], "values": [{"quantity": "energy to take up the last ligand", "definition": "[the surface with 1 NH₃ on its Hf atom] + NH₃ → [the surface with 2 NH₃ on its Hf atom]", "eV": {"r²SCAN+rVV10": -1.17, "HSE06-D3(BJ)": -1.08, "rev-vdW-DF2": -1.01, "RPBE": -0.41, "ωB97M-V": -1.12}, "agreement": "The 4 methods with dispersion agree on the sign, and span 0.16 eV, or 14% of r²SCAN+rVV10's value. RPBE, without dispersion, has the same sign as r²SCAN+rVV10."}, {"quantity": "energy for the atom to leave with its ligands", "definition": "[the surface with 2 NH₃ on its Hf atom] → [the surface without its Hf atom and 4 F] + HfF₄(NH₃)₂", "eV": {"r²SCAN+rVV10": 3.87, "HSE06-D3(BJ)": 3.56, "rev-vdW-DF2": 3.0, "ωB97M-V": 3.87}}, {"quantity": "energy for the atom to leave as its plain halide", "definition": "[the starting surface] → [the surface without its Hf atom and 4 F] + HfF₄", "eV": {"r²SCAN+rVV10": 3.0, "HSE06-D3(BJ)": 2.72, "rev-vdW-DF2": 2.23, "ωB97M-V": 3.05}}, {"quantity": "energy of the whole removal from this site", "definition": "[the starting surface] + 2 NH₃ → [the surface without its Hf atom and 4 F] + HfF₄(NH₃)₂", "eV": {"r²SCAN+rVV10": 0.95, "HSE06-D3(BJ)": 0.82, "rev-vdW-DF2": 0.45, "ωB97M-V": 1.03}}], "states": {"about": "All of these are r²SCAN+rVV10's, unless a key names another method. An atom's number is its place in the cell, and a bonded neighbour is any atom within about 1.3 times the sum of the covalent radii. A slab's gap and edges are those of the whole thin slab at its k-points, surface states and underside included, so they aren't the material's own. Where a molecule has no bound empty level, its LUMO is a state of its box. The dipole is the whole cell's, and is positive where its positive end is on top. Numbers differ from state to state. Positions are those of the reacting atom, its ligands and their bonded neighbours, or of the atoms around a vacancy, with the vacuum along +z.", "each": [{"state": "the starting surface", "formula": "Hf₂₁F₈₄", "bonded_neighbours_Å": {"Hf101": "F58 1.88, F29 1.88, F81 2.06, F43 2.08, F40 2.08, F64 2.14"}, "bonds_that_tie_it_to_the_surface_Å": {"Hf101": [2.06, 2.08, 2.08, 2.14]}, "bader_charges_e": {"Hf101": 2.89}, "gap_eV": {"r²SCAN+rVV10": 6.51, "HSE06-D3(BJ)": 8.09}, "band_edges_from_the_vacuum_eV": {"r²SCAN+rVV10": {"highest_filled": -10.42, "lowest_empty": -3.9}, "HSE06-D3(BJ)": {"highest_filled": -11.54, "lowest_empty": -3.45}}, "dipole_e_Å": 0.31, "positions_Å": "F29 11.54 6.23 16.30; F40 10.16 8.56 15.70; F43 10.86 7.35 13.63; F58 8.60 5.91 16.45; F64 8.46 6.97 13.86; F81 10.44 4.86 14.20; Hf101 9.96 6.53 15.32"}, {"state": "the surface with 1 NH₃ on its Hf atom", "formula": "Hf₂₁NH₃F₈₄", "other_starts_relaxed_by_dft_lie_higher_by_eV": [0.17, 0.17, 0.17], "bonded_neighbours_Å": {"Hf101": "F29 1.89, F58 1.92, F43 2.09, F64 2.11, F81 2.15, F40 2.26, N106 2.29"}, "bonds_that_tie_it_to_the_surface_Å": {"Hf101": [2.09, 2.11, 2.15, 2.26]}, "ligands'_bonds_to_metal_atoms_Å": ["NH₃: N106–Hf101 2.29"], "rise_from_its_starting_place_Å": -0.05, "bader_charges_e": {"Hf101": 2.87, "N106": -1.17, "sum over the ligands": 0.14}, "gap_eV": {"r²SCAN+rVV10": 6.55, "HSE06-D3(BJ)": 8.02}, "dipole_e_Å": 0.81}, {"state": "the surface with 2 NH₃ on its Hf atom", "formula": "Hf₂₁N₂H₆F₈₄", "other_starts_relaxed_by_dft_lie_higher_by_eV": [0.14, 0.36, 0.36, 0.4], "bonded_neighbours_Å": {"Hf101": "F29 1.88, F43 2.05, F81 2.10, F64 2.11, F58 2.12, N110 2.27, N106 2.29"}, "bonds_that_tie_it_to_the_surface_Å": {"Hf101": [2.05, 2.1, 2.11, 2.12]}, "ligands'_bonds_to_metal_atoms_Å": ["NH₃: N106–Hf101 2.29", "NH₃: N110–Hf101 2.27"], "rise_from_its_starting_place_Å": -0.05, "bader_charges_e": {"Hf101": 2.84, "N106": -1.19, "N110": -1.18, "sum over the ligands": 0.29}, "gap_eV": {"r²SCAN+rVV10": 6.34, "HSE06-D3(BJ)": 7.97}, "band_edges_from_the_vacuum_eV": {"r²SCAN+rVV10": {"highest_filled": -9.43, "lowest_empty": -3.1}, "HSE06-D3(BJ)": {"highest_filled": -10.6, "lowest_empty": -2.62}}, "dipole_e_Å": 0.9, "positions_Å": "F29 10.89 6.01 16.70; F43 10.71 7.30 13.63; F58 10.21 8.54 15.70; F64 8.16 6.94 13.97; F81 10.57 4.90 14.20; Hf101 9.77 6.51 15.27; N106 8.25 7.23 16.83; H107 8.73 7.37 17.71; H108 7.45 6.63 17.02; H109 7.84 8.14 16.57; N110 8.40 4.73 15.60; H111 8.47 4.30 16.52; H112 8.64 3.98 14.96; H113 7.40 4.91 15.46"}, {"state": "NH₃", "formula": "NH₃", "bader_charges_e": {"N1": -1.05}}, {"state": "the surface without its Hf atom and 4 F", "formula": "Hf₂₀F₈₀", "other_starts_relaxed_by_dft_lie_higher_by_eV": [0.06, 0.06, 0.12, 0.28], "bonded_neighbours_Å": {"F39": "Hf86 2.06, Hf93 2.19", "F60": "Hf91 1.89", "Hf86": "F40 1.87, F39 2.06, F75 2.07, F38 2.09, F29 2.10, F41 2.11, F4 2.19", "Hf85": "F17 2.03, F23 2.03, F69 2.04, F49 2.05, F10 2.07, F77 2.08, F63 2.14", "Hf91": "F60 1.89, F30 1.95, F72 2.06, F28 2.10, F66 2.12, F59 2.15, F26 2.18", "F54": "Hf88 1.89", "F77": "Hf85 2.08, Hf99 2.17", "Hf88": "F34 1.89, F54 1.89, F79 2.11, F19 2.13, F64 2.19, F72 2.19, F8 2.30"}, "gap_eV": {"r²SCAN+rVV10": 6.17, "HSE06-D3(BJ)": 7.77}, "dipole_e_Å": 0.2, "positions_Å": "F39 10.83 -3.71 14.05; F54 17.35 -6.09 15.37; F60 8.37 -4.95 13.74; F77 12.93 -8.37 13.70; Hf85 11.38 -7.84 12.42; Hf86 11.46 -1.85 14.67; Hf88 15.67 -5.58 14.66; Hf91 7.07 -4.49 12.45"}, {"state": "HfF₄(NH₃)₂", "formula": "HfN₂H₆F₄", "bonded_neighbours_Å": {"Hf1": "F5 1.92, F4 1.92, F2 1.95, F3 1.95, N10 2.41, N6 2.41"}, "bader_charges_e": {"Hf1": 2.8, "F2": -0.75, "F3": -0.75, "F4": -0.73, "F5": -0.73, "N6": -1.12, "N10": -1.12}, "homo_lumo_gap_eV": {"r²SCAN+rVV10": 7.5, "HSE06-D3(BJ)": 8.15}, "positions_Å": "Hf1 7.37 8.30 8.68; F2 9.00 9.23 9.21; F3 6.37 7.60 7.16; F4 7.42 6.77 9.83; F5 6.03 9.39 9.53; N6 9.07 7.08 7.47; H7 8.79 6.82 6.53; H8 9.18 6.23 8.00; H9 9.97 7.54 7.44; N10 7.43 10.15 7.12; H11 6.70 10.77 7.44; H12 7.22 9.90 6.17; H13 8.30 10.67 7.14"}, {"state": "HfF₄", "formula": "HfF₄", "bonded_neighbours_Å": {"Hf1": "F5 1.89, F2 1.89, F4 1.89, F3 1.89"}, "bader_charges_e": {"Hf1": 2.78, "F5": -0.69}}]}, "run_times": ["r²SCAN+rVV10 relaxation in our DFT code, with the learned potential PET-MAD choosing the steps, 20 runs (100 to 113 atoms): 50 to 250 s each on 16 vCPUs (AMD EPYC, Intel Xeon).", "r²SCAN+rVV10 single point in our DFT code, with a search for lower electronic states, 20 runs (100 to 113 atoms): 89 to 973 s each on 16 vCPUs (AMD EPYC, Intel Xeon).", "search for low forms with the learned potential PET-MAD and D3(BJ), 7 runs (100 to 113 atoms): 953 to 4,033 s each on 16 vCPUs (AMD EPYC, Intel Xeon).", "search for low forms with the learned potential PET-MAD and D3(BJ) (105 atoms): 1,984 s on 32 vCPUs (AMD EPYC).", "rev-vdW-DF2 single point in our DFT code, with a search for lower electronic states, 5 runs (100 to 113 atoms): 50 to 147 s each on 16 vCPUs (AMD EPYC, AMD EPYC 9755, Intel Xeon).", "RPBE single point in our DFT code, with a search for lower electronic states, 5 runs (100 to 113 atoms): 32 to 88 s each on 16 vCPUs (AMD EPYC, Intel Xeon).", "HSE06-D3(BJ) single point in our DFT code, with a search for lower electronic states (105 atoms): 20 s on one H200.", "ωB97M-V single point in our DFT code, with a search for lower electronic states (105 atoms): 47 s on one H200.", "HSE06-D3(BJ) single point in our DFT code, with a search for lower electronic states, 4 runs (100 to 113 atoms): 642 to 1,481 s each on 16 vCPUs (Intel Xeon).", "ωB97M-V single point in our DFT code, with a search for lower electronic states, 4 runs (100 to 113 atoms): 2,363 to 5,070 s each on 16 vCPUs (Intel Xeon).", "search for a molecule's low forms with the learned potential OrbMol-v2, 3 runs (5 to 13 atoms): 16 to 19 s each on 8 vCPUs (AMD EPYC, Intel Xeon).", "r²SCAN+rVV10 relaxation of a molecule in our DFT code, with the learned potential OrbMol-v2 choosing the steps, 3 runs (4 to 13 atoms): 15 to 47 s each on 16 vCPUs (AMD EPYC).", "r²SCAN+rVV10 single point of a molecule in our DFT code, with a search for lower electronic states, 3 runs (4 to 13 atoms): 36 to 57 s each on 8 vCPUs (AMD EPYC).", "rev-vdW-DF2 single point of a molecule in our DFT code, with a search for lower electronic states, 3 runs (4 to 13 atoms): 22 to 82 s each on 8 vCPUs (AMD EPYC).", "RPBE single point of a molecule in our DFT code, with a search for lower electronic states, 3 runs (4 to 13 atoms): 11 to 29 s each on 8 vCPUs (AMD EPYC, Intel Xeon).", "HSE06-D3(BJ) single point of a molecule in our DFT code, with a search for lower electronic states (4 atoms): 23 s on 8 vCPUs (AMD EPYC).", "ωB97M-V single point of a molecule in our DFT code, with a search for lower electronic states (4 atoms): 68 s on 8 vCPUs (AMD EPYC).", "HSE06-D3(BJ) single point of a molecule in our DFT code, with a search for lower electronic states, 2 runs (5 to 13 atoms): 9 to 11 s each on one H200.", "ωB97M-V single point of a molecule in our DFT code, with a search for lower electronic states (13 atoms): 24 s on one H200.", "ωB97M-V single point of a molecule in our DFT code, with a search for lower electronic states (5 atoms): 17 s on one H100."]}